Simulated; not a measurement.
{"formula": "MnCr(PO4)2", "space_group": "P2_1/m", "property": "effective masses", "method": {"name": "r²SCAN+U without spin–orbit coupling or phonons, as the bare bands' conductivity masses, averaged over each edge's carriers at 300 K", "program": "The DFT code and BoltzTraP2 26.3.1"}, "notes": ["A carrier's mass is the harmonic mean over directions.", "The distance to the next band is the least at one k-point, among the states within 0.1 eV of the edge.", "The moments are held in their order, which a real crystal may have lost at 300 K. Another order, even of nearly the same energy, can halve or double a heavy mass.", "Values are capped at 50 mₑ. A heavier mass is only rough, and the interpolation's noise can make it far too light.", "These masses can depend strongly on the U, and with the same U two codes differed by a quarter in one of our tests. Real carriers in such a crystal may hop as small polarons, which are left out.", "Coordinates of k are in the reciprocal axes of the conventional cell.", "The remaining notes are on the crystal's structure and ground state.", "In our tests on oxides, the gap in r²SCAN with a U missed measured ones by 0.5 eV on average, and was about as often too wide as too narrow.", "r²SCAN+U can choose the wrong magnetic order, or give one to a crystal that really has none."], "caution": "Some of these results are doubtful; see the notes after them.", "structure": {"cell": {"a": 4.744, "b": 5.758, "c": 9.669, "beta": 91.8}, "sites": [["Mn", "2e", 0.0762, 0.25, 0.224], ["Cr", "2e", 0.4425, 0.25, 0.7262], ["P", "2e", 0.619, 0.25, 0.4101], ["P", "2e", 0.8914, 0.25, 0.9094], ["O", "2e", 0.2029, 0.25, 0.8854], ["O", "2e", 0.2977, 0.25, 0.3839], ["O", "2e", 0.6751, 0.25, 0.5648], ["O", "2e", 0.8378, 0.25, 0.0638], ["O", "4f", 0.2406, 0.5397, 0.6626], ["O", "4f", 0.2703, 0.5454, 0.1651]], "relaxed_in": "r²SCAN+U (U = 1.7 eV on Mn and 1 eV on Cr)", "starting_structure": "a calculated one from the Materials Project"}, "values": {"electron_mass_mₑ": 3.3, "electron_masses_by_direction_mₑ": {"along b": 1.2, "along a": 15, "along c": "over 50"}, "electron_density_of_states_mass_mₑ": 6.3, "effective_density_of_conduction_states_at_300_K_per_cm3": 3.9e+20, "conduction_bottom_at": "zone-boundary point k = (0.5, 0, 0)", "distance_to_the_next_conduction_band_of_its_spin_eV": 1.6, "hole_mass_mₑ": 7.7, "hole_masses_by_direction_mₑ": {"along b": 3.2, "at 3° from a": 16, "at 3° from the normal to the ab plane": "over 50"}, "hole_density_of_states_mass_mₑ": 8.3, "effective_density_of_valence_states_at_300_K_per_cm3": 6e+20, "valence_top_at": "Γ", "distance_to_the_next_valence_band_of_its_spin_eV": 0.05}, "ground_state": {"method": "r²SCAN+U", "program": "dft", "energy_above_hull_meV_per_atom": 26, "magnetic_order": "antiferromagnetic"}, "notes_on_the_results": {"notes": ["Electrons, whose edge lies at the zone-boundary point k = (0.5, 0, 0): 1.21 mₑ along b, 14.6 along a and 160 along c, with a harmonic mean of 3.32. Their density-of-states mass, with all bands and valleys, is 6.25 mₑ. At the edge's own wavevector, the next band of its spin lies 1.89 eV higher. Among the states within 0.1 eV of the edge, that vertical distance falls to about 1.60 eV.", "Holes, whose edge lies at Γ: 3.24 mₑ along b, 16.2 at 3° from a and 57 at 3° from the normal to the ab plane, with a harmonic mean of 7.74. Their density-of-states mass, with all bands and valleys, is 8.27 mₑ. At the edge's own wavevector, the next band of its spin lies 0.30 eV lower. Among the states within 0.1 eV of the edge, that vertical distance falls to about 0.05 eV.", "HSE06 puts the valence top at zone-boundary point k = (0.5, 0, 0), so the holes' masses may differ from these.", "The gap of these bands, 1.47 eV, is well under HSE06's, 2.99, but HSE06 can overstate the gaps of such compounds, so either may be the nearer."], "on_the_method": {"known_error": "We have no test on magnets or on bands as narrow as its electrons' and holes', whose masses depend strongly on the functional and the U, and whose real carriers often hop as small polarons."}}, "run_times": {"this_property": ["r²SCAN+U single point with band energies, 6 runs (24 atoms, 144 k-points, spin-polarised): from 26 s (bands at 66 k-points) to 3.5 min (bands at 320 k-points) on 16 vCPUs, summing to 12 min.", "BoltzTraP2, band interpolation and Boltzmann transport (24 atoms, 10 bands, 575 irreducible k-points): 6 s on 4 vCPUs (AMD EPYC).", "Together these used 3.1 vCPU-hours."]}}